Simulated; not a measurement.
{"formula": "Cs3SbS3", "space_group": "P2_13", "property": "band gap under pressure", "method": {"name": "r²SCAN+rVV10, from cells of slightly less and more volume with the shape and atoms relaxed, at 0 K", "program": "dft", "known_error": "In our tests of r²SCAN on nine mostly stiff crystals without moments, the gap's dE/d ln V was on average 1.0 eV from the measured one and its dE/dP 7 meV per GPa, though a soft crystal's error per GPa can be many times that."}, "notes": ["The slopes leave out spin–orbit coupling, which can change them.", "The remaining notes are on the crystal's structure and ground state.", "The gap in r²SCAN+rVV10 is typically 20 to 30% too narrow, by our tests."], "caution": "Some of these results are doubtful; see the notes after them.", "structure": {"cell": {"a": 10.214}, "sites": [["Cs", "4a", 0.0595, 0.0595, 0.0595], ["Cs", "4a", 0.5636, 0.5636, 0.5636], ["Cs", "4a", 0.8197, 0.8197, 0.8197], ["Sb", "4a", 0.279, 0.279, 0.279], ["S", "12b", 0.0515, 0.2582, 0.3467]], "relaxed_in": "r²SCAN+rVV10", "starting_structure": "a calculated one from the Materials Project"}, "values": {"gap_slope_with_pressure_meV_per_GPa": 14.4, "gap_slope_with_log_volume_eV": -0.22, "least_direct_gap_slope_with_log_volume_eV": -0.4, "hydrostatic_bulk_modulus_GPa": 15.0}, "ground_state": {"method": "r²SCAN+rVV10", "program": "dft", "energy_above_hull_meV_per_atom": 0, "band_gap_eV": 2.96, "band_gap_with_spin_orbit_eV": 2.92, "magnetic_order": "none"}, "notes_on_the_results": {"notes": ["With 2% less and more volume (steps of 0.02 in ln V), and the shape and atoms relaxed, the pressure changes by +0.31 and −0.29 GPa, which is a bulk modulus of 15.0 GPa.", "The r²SCAN+rVV10 gap changes by +3 meV when squeezed and by −5 meV when stretched, so dE/d ln V is −0.22 eV and dE/dP is 14.4 meV per GPa.", "The least direct gap changes by +7 meV when squeezed and by −9 meV when stretched, so its dE/d ln V is −0.40 eV and its dE/dP is 27.0 meV per GPa.", "A slope of under 1 eV in the volume is within the method's error, so even its sign is unsure.", "The remaining notes are on the crystal's structure and ground state.", "Learned potentials relaxed some other structures of this formula and put them higher, and DFT didn't calculate them, so one may still be lower."]}, "run_times": {"this_property": ["r²SCAN+rVV10 relaxation in a fixed cell, 3 runs (28 atoms, 54 k-points): from 22 s (1 step) to 75 s (6 steps) on 16 vCPUs (AMD EPYC), summing to 2.6 min.", "r²SCAN+rVV10 single point with band energies, 3 runs (28 atoms, 3×3×3 k-mesh, bands at 26 k-points): 37 to 39 s each on 16 vCPUs (AMD EPYC), summing to 1.9 min.", "Together these used 72 vCPU-minutes."]}}